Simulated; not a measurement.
{"formula": "TiNiIr2", "space_group": "P4/mmm", "property": "magnetic ground state among collinear orders", "method": {"name": "r²SCAN", "program": "dft", "known_error": "On metals of V to Ni other than oxides and halides in our tests, it told rightly whether a magnet has a net moment or is an antiferromagnet in 82 of 96, made strong magnets' net moments 14% too large on average, and gave moments to 13 of 22 that have no magnetic order. Its competing phases and elements may have used any of our builds. Put on one zero, their energies agreed within 0.13 meV per atom in nine of ten, but about one magnetic run in fifty ended in another state."}, "notes": ["The values leave out spin–orbit coupling."], "values": {"magnetic_order": "none", "kind_of_order_is_decided_in_this_method": true, "net_moment_μB_per_formula_unit": 0.0}, "structure": {"cell": {"a": 3.843, "c": 3.625}, "sites": [["Ti", "1a", 0, 0, 0], ["Ni", "1c", 0.5, 0.5, 0], ["Ir", "2e", 0, 0.5, 0.5]], "relaxed_in": "r²SCAN", "starting_structure": "a calculated one from the Alexandria database"}, "ground_state": {"method": "r²SCAN", "program": "dft", "energy_above_hull_meV_per_atom": 4}, "notes_on_the_results": {"notes": ["No lower state came from starting with parallel or opposed spins."]}}